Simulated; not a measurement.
{"formula": "MgSnO3", "space_group": "R-3", "property": "point defect", "of": {"defect": "Li on Mg's site"}, "method": {"name": "HSE06 supercell at one k-point, with the atoms held where r²SCAN left them after a search in PBEsol, and corrected for its size", "program": "VASP 6.6.1, with our DFT code for the band gap and the permittivities, and pydefect 0.10.1 for the correction", "known_error": "Only two deep acceptors' levels were checked, which were 0.06 and 0.13 eV deeper than measured; it binds localised holes less deeply than our study in r²SCAN, by up to 2 eV in the widest gaps."}, "notes": ["Charges from +3 to −1 were calculated, in a supercell of 80 atoms whose images lie 10.5 Å apart. There, at one mean-value k-point, away from Γ, VASP relaxed 15 defect structures with PBEsol, and then, with r²SCAN, the best at each charge that the defect held. A relaxation stops, often at its first step in the second functional, once it is predicted to gain under 4 meV more in the first or 8 meV in the second, and that gain is counted. One that runs out of steps may have up to 50 meV left. The size correction (after Kumagai and Oba) uses a static permittivity of 9.7 to 10.4 by axis.", "VASP then ran HSE06 on three of the defect's structures and on the perfect cell, with the atoms held. Those are the states that were stable in r²SCAN or might become so, and the hybrid hasn't tested any other charge. The valence-band top is the perfect cell's highest level, moved by r²SCAN's step from its k-point to the true top, and the gap of 4.5 eV is HSE06's by our DFT code. These values leave out spin–orbit coupling, which hardly changes the ground state's gap.", "This Li has no valence electron left to give once the defect's charge is −1, so at +1 the further holes are on the host's atoms. Only the nearest neighbours are listed, so longer bonds may be left out.", "The remaining notes are on the crystal's structure and ground state.", "The gap in r²SCAN is typically 20 to 30% too narrow, by our tests."], "caution": "Some of these results are doubtful; see the notes after them.", "structure": {"cell": {"a": 5.265, "c": 14.102}, "sites": [["Mg", "6c", 0, 0, 0.1435], ["Sn", "6c", 0, 0, 0.3523], ["O", "18f", 0.0056, 0.3031, 0.2512]], "relaxed_in": "r²SCAN", "starting_structure": "a calculated one from the Materials Project"}, "values": {"host_band_gap_eV": 4.51, "stable_charges": [1, -1], "transition_levels": [{"charges": "+1/-1", "above_valence_band_eV": 1.06, "below_conduction_band_eV": 3.45}]}, "ground_state": {"method": "r²SCAN", "program": "our DFT code", "energy_above_hull_meV_per_atom": 9, "magnetic_order": "none"}, "notes_on_the_results": {"notes": ["As the Fermi level rises through the gap, the defect's charge goes from +1 to −1. (+1/−1) lies 1.06 eV above the valence-band top and 3.45 eV below the conduction-band bottom. It takes more than one electron at once (negative U), and there the charge 0 lies 0.15 eV higher.", "Counting from the valence-band top, the study from r²SCAN's energies, in the same gap, has (+1/0) unsettled at 0.57 eV; (0/−1) at 1.42 eV. That study's energy at a charge of 0 isn't plain r²SCAN's, whose self-interaction tends to spread a carrier. The trapped hole's energy is taken from its orbital, as calculated in the same structure without that carrier.", "At a charge of −1, it has 6 O at 2.04 to 2.34 Å, where Mg had 6 O at 2.06 to 2.19 Å. At a charge of +1, it has 5 O at 1.94 to 2.20 Å, where Mg had 6 O at 2.06 to 2.19 Å (of which 1 O is now 2.53 Å away), and lies 0.3 Å off the site, and one O atom has moved 0.9 Å off its site, and two O have formed a bond of 1.53 Å.", "At a charge of +1, HSE06 leaves a force of 1.2 eV/Å, net of any in the perfect cell, on an atom, so that state might gain up to some tenths of an eV by relaxing. With self-interaction taken out, the study in r²SCAN traps a hole 1.42 eV from the valence-band top, at a charge of 0. Methods can differ by half an eV or more on such a carrier, even on one structure.", "HSE06 often makes so wide a gap too narrow, by a few tenths of an eV or, in the widest, by over 2 eV, so levels may lie further from one edge or both than is given, and one just inside the true gap may be missed."]}, "run_times": {"this_property": ["Our DFT code, r²SCAN single point (10 atoms, 98 k-points): 7 s on 4 vCPUs (Intel Xeon Platinum 8259CL).", "Our DFT code, HSE06 single point with band energies (10 atoms, 4×4×4 k-mesh, bands at 2 k-points): 11 s on 16 vCPUs (AMD EPYC).", "Our DFT code, r²SCAN single point with band energies (10 atoms, 196 k-points, bands at 4 k-points): 7 s on 4 vCPUs (Intel Xeon Platinum 8488C).", "Our DFT code, r²SCAN DFPT Γ-point phonons, permittivity and Born charges with their ground state (10 atoms, 98 k-points, further k-points of its own for the field's response): 9 s on 16 vCPUs (AMD EPYC).", "pydefect, finite-size charge corrections, 25 runs: 2 to 3 s each on 4 vCPUs (AMD EPYC), summing to 63 s.", "Its runs, timed or not, include those on the perfect crystal, and the semilocal search for the defect's structures."]}}